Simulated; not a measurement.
{"material": "Dy on InAs(110)", "family": "semiconductors under one contact", "design": {"semiconductor": "InAs", "face": "(110)", "contact": "Dy"}, "name": "Dy on InAs(110)", "semiconductor": "InAs", "semiconductor_face": "(110)", "contact": "Dy", "contact_structure": "hcp", "contact_space_group": "P6_3/mmc", "spin": "none, so any magnetic order is left out", "terminating_element": null, "segregated_element": null, "method": "Periodic cells of alternating semiconductor and contact, each with two interfaces and its own orientation of the contact, which takes the strain. The learned potential PET-MAD chose each cell's endings and arrangement. Our DFT code then relaxed all but the semiconductor's middle in r²SCAN (PAW, 480 eV). A barrier joins r²SCAN's Fermi level to the bulk's HSE06 band edges through the electrostatic potential in that middle, with spin–orbit coupling in the valence edge. It and the interface energy are means of the cell's two interfaces. The interface energy is against the bulk semiconductor and the strained contact, whose strain energy is the learned potential's, at the chemical potentials given, which are in the middle of any range that is left free, and against the pure element for any added atoms. That with no reservoir has each cell at the potentials that favour it least, of those that the two crystals allow. A relaxation has settled once its forces are under 0.12 eV/Å and the next step promises under 0.03 eV, or once they are under 0.35 eV/Å and two steps have gained under 0.03 eV.", "check_against_measurements": {"summary": "The calculated electron barriers were compared with 84 published values, for cleanly laid metals and a few silicides on 16 semiconductors, and their difference between two semiconductors under one contact was 0.42 eV off (root mean square), or 0.38 eV without two partly finished cases. Diamond, SiC, GaN and ZnO were then set aside, as their barriers had been 0.6 to 1.2 eV off in separate checks of changing the contact, and on the other eleven it was 0.30 eV off, against 0.58 eV for predicting none, with barriers that were 0.16 eV too low on average, and nearly 0.4 eV on ZnS, ZnTe and CdTe. The difference between two contacts on one III–V crystal was worse than predicting none, and so was that between two nitrides or other such compounds on Si or Ge. On Ge, counting a later comparison, six of the seven contacts that were calculated under 0.35 eV measure 0.49 to 0.60. The ordered alloys, InAs, GaSb, AlSb, AlP, BP, BAs, BeTe, CdSe, the polar faces of CdS, compound contacts on any of these but Si and Ge, hole barriers, interface energies and the effect of changing the face are unchecked.", "properties": {"electron barrier": {"bar": "missed, with an error in a change of 0.42 eV, against a bar of 0.40 and 1.50 for predicting no change, once two partly finished cases are counted", "least_change_taken_as_resolved": "0.45 eV"}}, "failed": {"a barrier's change between two contacts on one III–V crystal": "an error in a change of 0.22 eV, against a bar of 0.40 and 0.17 for predicting no change", "a barrier's change between two nitrides or other such compounds on Si or Ge": "an error in a change of 0.36 eV, against a bar of 0.40 and 0.26 for predicting no change"}}, "known_limit": "Where our DFT code holds a lanthanide's 4f shell in the core, it uses pslibrary's PAW files with an added f projector. That projector was set by agreement with VASP, so a repeat in VASP isn't wholly independent.", "notes": ["arsenic's chemical potential is against its layers as r²SCAN relaxed them, which lie much further apart than in grey arsenic", "the 4f electrons of Dy are held in the core, as for a trivalent atom", "every interface is clean and at 0 K; the search lets the outer 3 to 4 Å of each crystal mix, which for a reactive metal can take up most or all of the contact, as that may be only 11 Å thick", "the search is short and can miss the lowest arrangement, and the barriers have no image lowering or band bending", "the k-mesh is shifted to leave out the zone's centre, so states at a band's very edge aren't sampled; a negative barrier means that the Fermi level lies in the band, and its size is rough", "VASP supplied the band edges' small steps from the k-mesh to the true extrema, and the spin–orbit shift", "the learned potential was given Y in place of Dy"], "caution": "Some of these results are doubtful; see the notes after them.", "electron_barrier_eV": -0.41, "hole_barrier_eV": 0.66, "hse06_band_gap_eV": 0.25, "interface_energy_J_per_m2": -3.77, "interface_energy_with_no_reservoir_J_per_m2": -3.6, "values_are": "means over the cells", "cells_without_a_result": 0, "barrier_standard_error_eV": 0.15, "barrier_standard_error_is": "from the difference between a cell's two interfaces", "chemical_potentials_against_the_elements_eV": {"In": -0.39, "As": -0.39, "Dy": 0.0}, "cells": [{"contact_face": "(10-10)", "contact_strains_percent": [3.0, -5.4], "area_angstrom2": 79.1, "formula": "As42Dy35In38", "electron_barrier_eV": -0.45, "hole_barrier_eV": 0.7, "interface_energy_J_per_m2": -3.68, "rough_electron_barriers_at_the_semiconductors_upper_and_lower_faces_from_the_field_in_its_middle_eV": [-0.74, -0.16], "depth_of_the_deepest_atom_whose_bonding_differs_from_the_bulks_angstrom": 4.2, "k_mesh": [4, 4, 1], "largest_force_eV_per_angstrom": 0.074, "relaxation_settled": true, "thickest_mixed_layer_angstrom": 7.9, "contact_atoms": 35, "contact_atoms_over_3.6_angstrom_from_the_semiconductors": 0, "structure_from_the_learned_potential": {"lattice_angstrom": [[4.319, 6.108, 0.0], [-8.638, 6.108, 0.0], [-0.773, -0.494, 40.303]], "species": ["As", "Dy", "Dy", "In", "As", "Dy", "Dy", "In", "As", "In", "Dy", "As", "Dy", "As", "Dy", "Dy", "Dy", "As", "As", "As", "Dy", "In", "Dy", "As", "In", "In", "Dy", "As", "As", "In", "In", "In", "In", "As", "As", "In", "As", "In", "In", "As", "In", "As", "In", "As", "In", "As", "In", "As", "In", "As", "In", "As", "In", "As", "In", "As", "In", "As", "In", "As", "In", "As", "In", "As", "In", "As", "In", "As", "In", "As", "In", "As", "In", "As", "In", "In", "In", "As", "As", "As", "In", "Dy", "As", "As", "In", "Dy", "In", "Dy", "Dy", "As", "As", "Dy", "Dy", "Dy", "In", "As", "In", "Dy", "Dy", "As", "As", "Dy", "Dy", "Dy", "Dy", "Dy", "Dy", "Dy", "Dy", "Dy", "Dy", "Dy", "Dy", "Dy", "Dy"], "cartesian_positions_angstrom": [[-1.911, 9.78, -18.793], [-6.836, 6.548, -18.686], [-3.204, 3.899, -17.668], [1.683, 6.371, -17.953], [-4.368, 6.663, -17.335], [-1.566, 7.602, -17.063], [-4.697, 9.749, -17.694], [0.645, 3.181, -17.686], [-0.957, 5.033, -16.348], [4.018, 6.521, -16.126], [-1.85, 10.767, -15.848], [-3.917, 3.012, -15.087], [-3.279, 5.941, -14.576], [-3.55, 8.827, -14.908], [-6.26, 7.995, -15.02], [0.806, 6.314, -14.498], [-1.012, 3.003, -14.3], [-5.871, 5.713, -13.257], [1.649, 3.827, -13.246], [-1.42, 5.31, -12.552], [-4.453, 11.289, -13.04], [-2.157, 7.981, -12.344], [-3.862, 3.568, -12.138], [2.186, 7.406, -12.17], [0.646, 1.808, -11.498], [-4.554, 6.827, -11.2], [0.905, 5.243, -10.886], [-4.43, 10.918, -10.019], [-4.137, 4.629, -9.583], [-2.174, 9.363, -9.722], [-1.409, 3.467, -9.395], [2.676, 2.631, -9.629], [-0.087, 5.926, -7.737], [-2.115, 7.707, -7.627], [2.102, 7.648, -7.66], [4.213, 6.084, -7.59], [-6.504, 7.516, -7.423], [-4.243, 6.182, -7.42], [-2.16, 9.162, -5.399], [-4.319, 4.581, -5.399], [-6.478, 9.162, -5.399], [-4.319, 10.689, -5.399], [-2.16, 3.054, -5.399], [0.0, 4.581, -5.399], [-4.319, 6.108, -3.239], [-2.16, 7.635, -3.239], [-8.638, 6.108, -3.239], [-6.478, 7.635, -3.239], [0.0, 6.108, -3.239], [-2.16, 1.527, -3.239], [-2.16, 9.162, -1.08], [-4.319, 4.581, -1.08], [-6.478, 9.162, -1.08], [-4.319, 10.689, -1.08], [-2.16, 3.054, -1.08], [0.0, 4.581, -1.08], [-4.319, 6.108, 1.08], [-2.16, 7.635, 1.08], [-8.638, 6.108, 1.08], [-6.478, 7.635, 1.08], [0.0, 6.108, 1.08], [-2.16, 1.527, 1.08], [-2.16, 9.162, 3.239], [-4.319, 4.581, 3.239], [-6.478, 9.162, 3.239], [-4.319, 10.689, 3.239], [-2.16, 3.054, 3.239], [0.0, 4.581, 3.239], [-4.319, 6.108, 5.399], [-2.16, 7.635, 5.399], [-8.638, 6.108, 5.399], [-6.478, 7.635, 5.399], [0.0, 6.108, 5.399], [-2.16, 1.527, 5.399], [-2.096, 9.319, 7.33], [2.166, 3.127, 7.457], [-2.297, 3.04, 7.634], [-4.305, 4.763, 7.629], [-0.038, 4.579, 7.734], [-4.323, 10.759, 7.716], [0.638, 6.83, 9.134], [-0.288, 0.8, 9.423], [-1.703, 8.043, 9.621], [-6.308, 7.883, 9.899], [-5.399, 5.087, 10.082], [-3.955, 9.386, 10.502], [-2.142, 3.017, 10.748], [1.059, 4.063, 11.05], [-2.56, 5.982, 11.33], [0.254, 6.567, 11.859], [3.643, 5.554, 11.814], [-0.702, 9.123, 12.4], [-6.632, 6.551, 12.657], [-1.774, 1.59, 13.542], [-3.521, 8.014, 13.511], [0.828, 2.866, 13.658], [-3.673, 5.167, 14.373], [-5.393, 10.327, 14.259], [-0.528, 5.381, 14.205], [0.066, 7.932, 15.279], [-8.228, 6.151, 15.793], [0.25, 3.011, 16.507], [-5.294, 7.273, 16.072], [1.91, 6.265, 16.846], [-2.058, 10.012, 15.752], [-3.047, 3.51, 17.209], [-1.958, 6.816, 17.135], [-7.29, 6.914, 18.475], [-1.895, 4.621, 20.479], [-4.464, 9.973, 18.352], [-0.554, 7.424, 20.051], [-1.639, 1.327, 19.979], [-5.506, 4.327, 19.262], [1.162, 3.932, 19.808], [-4.142, 7.088, 20.18]]}, "structure_relaxed_in_r2scan": {"lattice_angstrom": [[4.319, 6.108, 0.0], [-8.638, 6.108, 0.0], [-0.689, -0.299, 40.055]], "species": ["As", "Dy", "Dy", "In", "As", "Dy", "Dy", "In", "As", "In", "Dy", "As", "Dy", "As", "Dy", "Dy", "Dy", "As", "As", "As", "Dy", "In", "Dy", "As", "In", "In", "Dy", "As", "As", "In", "In", "In", "In", "As", "As", "In", "As", "In", "In", "As", "In", "As", "In", "As", "In", "As", "In", "As", "In", "As", "In", "As", "In", "As", "In", "As", "In", "As", "In", "As", "In", "As", "In", "As", "In", "As", "In", "As", "In", "As", "In", "As", "In", "As", "In", "In", "In", "As", "As", "As", "In", "Dy", "As", "As", "In", "Dy", "In", "Dy", "Dy", "As", "As", "Dy", "Dy", "Dy", "In", "As", "In", "Dy", "Dy", "As", "As", "Dy", "Dy", "Dy", "Dy", "Dy", "Dy", "Dy", "Dy", "Dy", "Dy", "Dy", "Dy", "Dy", "Dy"], "cartesian_positions_angstrom": [[-1.893, 9.736, -18.821], [-6.862, 6.471, -18.606], [-3.159, 3.948, -17.682], [1.497, 6.305, -17.875], [-4.399, 6.628, -17.274], [-1.59, 7.593, -17.025], [-4.684, 9.723, -17.67], [0.559, 3.142, -17.662], [-0.93, 5.054, -16.246], [3.951, 6.569, -16.142], [-1.831, 10.74, -15.834], [-3.893, 3.017, -15.126], [-3.274, 5.987, -14.5], [-3.628, 8.873, -14.976], [-6.309, 7.919, -14.978], [0.729, 6.368, -14.336], [-1.006, 3.019, -14.155], [-5.818, 5.659, -13.257], [1.734, 3.89, -13.308], [-1.461, 5.298, -12.453], [-4.397, 11.306, -13.003], [-2.23, 7.904, -12.248], [-4.026, 3.57, -12.149], [2.091, 7.472, -12.091], [0.803, 1.799, -11.647], [-4.678, 6.905, -11.138], [0.89, 5.248, -10.88], [-4.394, 10.922, -10.006], [-4.181, 4.661, -9.599], [-2.173, 9.339, -9.674], [-1.455, 3.422, -9.565], [2.505, 2.785, -9.585], [0.013, 5.864, -7.805], [-2.059, 7.676, -7.587], [2.114, 7.702, -7.658], [4.215, 6.119, -7.602], [-6.474, 7.524, -7.416], [-4.221, 6.19, -7.439], [-2.16, 9.162, -5.399], [-4.319, 4.581, -5.399], [-6.478, 9.162, -5.399], [-4.319, 10.689, -5.399], [-2.16, 3.054, -5.399], [0.0, 4.581, -5.399], [-4.319, 6.108, -3.239], [-2.16, 7.635, -3.239], [-8.638, 6.108, -3.239], [-6.478, 7.635, -3.239], [0.0, 6.108, -3.239], [-2.16, 1.527, -3.239], [-2.16, 9.162, -1.08], [-4.319, 4.581, -1.08], [-6.478, 9.162, -1.08], [-4.319, 10.689, -1.08], [-2.16, 3.054, -1.08], [0.0, 4.581, -1.08], [-4.319, 6.108, 1.08], [-2.16, 7.635, 1.08], [-8.638, 6.108, 1.08], [-6.478, 7.635, 1.08], [0.0, 6.108, 1.08], [-2.16, 1.527, 1.08], [-2.16, 9.162, 3.239], [-4.319, 4.581, 3.239], [-6.478, 9.162, 3.239], [-4.319, 10.689, 3.239], [-2.16, 3.054, 3.239], [0.0, 4.581, 3.239], [-4.319, 6.108, 5.399], [-2.16, 7.635, 5.399], [-8.638, 6.108, 5.399], [-6.478, 7.635, 5.399], [0.0, 6.108, 5.399], [-2.16, 1.527, 5.399], [-2.068, 9.344, 7.329], [2.16, 3.109, 7.498], [-2.207, 3.046, 7.701], [-4.262, 4.75, 7.622], [-0.012, 4.611, 7.689], [-4.311, 10.748, 7.713], [0.752, 6.803, 9.283], [-0.332, 0.815, 9.426], [-1.63, 8.051, 9.597], [-6.307, 7.847, 9.904], [-5.326, 5.057, 10.095], [-3.922, 9.356, 10.478], [-2.061, 3.087, 10.847], [1.048, 4.037, 11.056], [-2.535, 6.025, 11.288], [0.197, 6.5, 11.987], [3.614, 5.474, 11.792], [-0.64, 9.089, 12.386], [-6.663, 6.461, 12.584], [-1.798, 1.473, 13.523], [-3.538, 8.028, 13.506], [0.826, 2.758, 13.641], [-3.854, 5.258, 14.29], [-5.465, 10.29, 14.231], [-0.726, 5.203, 14.204], [-0.076, 7.777, 15.255], [-8.333, 6.092, 15.832], [0.234, 2.985, 16.442], [-5.514, 7.301, 15.973], [1.841, 6.225, 16.849], [-2.094, 10.014, 15.665], [-3.018, 3.42, 16.935], [-2.263, 6.821, 16.991], [-7.314, 7.026, 18.457], [-1.84, 4.714, 20.074], [-4.324, 10.016, 18.328], [-0.546, 7.652, 19.783], [-1.665, 1.385, 19.939], [-5.306, 4.592, 18.975], [1.265, 3.938, 19.725], [-4.078, 7.138, 20.054]]}}, {"contact_face": "(10-11)", "contact_strains_percent": [-4.8, -4.9], "area_angstrom2": 105.5, "formula": "As55Dy39In49", "electron_barrier_eV": -0.37, "hole_barrier_eV": 0.62, "interface_energy_J_per_m2": -3.86, "depth_of_the_deepest_atom_whose_bonding_differs_from_the_bulks_angstrom": 4.2, "k_mesh": [4, 4, 1], "largest_force_eV_per_angstrom": 0.077, "relaxation_settled": true, "thickest_mixed_layer_angstrom": 8.1, "contact_atoms": 39, "contact_atoms_over_3.6_angstrom_from_the_semiconductors": 0, "structure_from_the_learned_potential": {"lattice_angstrom": [[8.638, 6.108, 0.0], [-8.638, 6.108, 0.0], [-2.703, 2.238, 37.784]], "species": ["As", "As", "As", "Dy", "Dy", "Dy", "Dy", "Dy", "Dy", "Dy", "As", "As", "As", "As", "Dy", "In", "In", "Dy", "As", "Dy", "Dy", "Dy", "Dy", "Dy", "As", "In", "In", "In", "As", "In", "As", "As", "In", "As", "In", "As", "In", "In", "In", "As", "In", "As", "In", "As", "In", "As", "In", "As", "In", "As", "In", "As", "In", "As", "In", "As", "In", "As", "In", "As", "In", "As", "In", "As", "In", "As", "In", "As", "In", "As", "In", "As", "In", "As", "In", "As", "In", "As", "In", "As", "In", "As", "In", "As", "In", "As", "In", "In", "As", "As", "In", "As", "As", "In", "In", "As", "In", "In", "Dy", "As", "Dy", "In", "As", "In", "As", "As", "Dy", "Dy", "In", "In", "In", "Dy", "Dy", "Dy", "In", "In", "In", "As", "As", "As", "As", "Dy", "Dy", "Dy", "Dy", "Dy", "Dy", "Dy", "Dy", "As", "As", "As", "As", "Dy", "Dy", "Dy", "Dy", "Dy", "Dy", "Dy", "Dy", "Dy", "Dy"], "cartesian_positions_angstrom": [[-4.305, 8.472, -15.842], [5.708, 6.248, -16.161], [0.935, 9.107, -15.202], [6.434, 8.492, -14.547], [4.538, 4.795, -13.921], [3.484, 10.064, -14.728], [1.567, 2.418, -14.617], [-1.526, 7.967, -14.736], [-0.458, 11.648, -14.719], [1.646, 6.461, -14.003], [-2.48, 5.258, -14.429], [2.015, 12.007, -13.341], [8.277, 7.939, -12.545], [-1.802, 10.077, -12.759], [-4.245, 7.137, -13.096], [2.364, 3.702, -11.836], [4.067, 7.954, -12.412], [1.016, 9.528, -12.267], [-0.164, 7.008, -11.927], [6.593, 6.273, -10.967], [-1.525, 4.579, -11.817], [1.814, 0.828, -10.576], [-2.245, 8.53, -10.299], [2.283, 6.469, -10.264], [-3.933, 6.247, -10.532], [3.209, 9.735, -9.755], [5.99, 9.216, -9.302], [0.251, 10.391, -9.549], [4.441, 4.613, -9.937], [0.613, 3.744, -9.368], [-2.225, 1.334, -7.442], [2.194, 7.739, -7.718], [0.078, 6.03, -7.591], [-2.007, 7.704, -7.58], [0.063, 12.252, -7.501], [-6.572, 7.877, -7.753], [-4.247, 6.289, -7.638], [4.232, 5.965, -7.558], [-2.16, 9.162, -5.399], [-4.319, 4.581, -5.399], [2.16, 3.054, -5.399], [0.0, 10.689, -5.399], [2.16, 9.162, -5.399], [0.0, 4.581, -5.399], [-2.16, 3.054, -5.399], [4.319, 4.581, -5.399], [-8.638, 6.108, -3.239], [-2.16, 7.635, -3.239], [4.319, 6.108, -3.239], [2.16, 1.527, -3.239], [-4.319, 6.108, -3.239], [2.16, 7.635, -3.239], [0.0, 6.108, -3.239], [-2.16, 1.527, -3.239], [2.16, 3.054, -1.08], [0.0, 10.689, -1.08], [-2.16, 3.054, -1.08], [4.319, 4.581, -1.08], [-2.16, 9.162, -1.08], [-4.319, 4.581, -1.08], [2.16, 9.162, -1.08], [0.0, 4.581, -1.08], [4.319, 6.108, 1.08], [-6.478, 7.635, 1.08], [0.0, 6.108, 1.08], [-2.16, 1.527, 1.08], [-8.638, 6.108, 1.08], [-2.16, 7.635, 1.08], [-4.319, 6.108, 1.08], [2.16, 7.635, 1.08], [-2.16, 3.054, 3.239], [4.319, 4.581, 3.239], [2.16, 9.162, 3.239], [0.0, 4.581, 3.239], [2.16, 3.054, 3.239], [0.0, 10.689, 3.239], [-2.16, 9.162, 3.239], [-4.319, 4.581, 3.239], [0.0, 6.108, 5.399], [-2.16, 1.527, 5.399], [-4.319, 6.108, 5.399], [2.16, 7.635, 5.399], [4.319, 6.108, 5.399], [-6.478, 7.635, 5.399], [0.0, 0.0, 5.399], [-2.16, 7.635, 5.399], [2.16, 9.349, 7.321], [-2.301, 2.992, 7.572], [-4.317, 4.678, 7.569], [4.395, 4.405, 7.596], [-1.94, 9.128, 7.565], [-0.057, 4.566, 7.675], [0.038, 10.939, 7.701], [2.193, 2.797, 7.79], [-0.738, 6.876, 9.08], [2.068, 7.554, 9.223], [-4.001, 6.132, 9.725], [4.237, 5.827, 9.794], [0.42, 9.647, 10.166], [-2.773, 2.07, 10.18], [-0.427, 3.745, 10.344], [-6.727, 7.376, 10.392], [-1.931, 10.102, 11.538], [7.694, 6.602, 11.497], [0.008, 7.104, 11.706], [1.79, 3.565, 12.042], [-2.775, 7.46, 12.19], [2.91, 7.58, 11.991], [-3.085, 4.167, 12.197], [-6.007, 4.88, 12.317], [4.423, 4.739, 12.758], [0.003, 5.188, 13.671], [1.068, 1.498, 13.825], [0.011, 9.282, 13.786], [-4.439, 8.669, 14.905], [-3.776, 2.551, 14.501], [6.717, 6.378, 14.306], [1.961, 7.295, 14.712], [-1.795, 7.391, 14.994], [-6.796, 5.219, 15.172], [0.472, 3.552, 15.946], [4.022, 5.644, 15.837], [-3.91, 5.577, 15.458], [0.402, 6.296, 16.917], [2.713, 9.2, 16.817], [-1.971, 2.345, 16.966], [-2.867, 8.095, 17.717], [2.09, 1.604, 17.191], [-0.436, 11.243, 16.885], [0.178, 8.855, 18.29], [5.737, 5.218, 18.141], [-1.672, 5.627, 18.663], [-4.954, 5.729, 18.4], [1.706, 10.555, 20.015], [-1.748, 9.758, 20.3], [-3.378, 3.832, 20.032], [0.102, 3.618, 19.492], [3.325, 4.304, 19.396], [-6.038, 7.612, 20.617], [7.455, 6.822, 20.079], [-2.996, 6.911, 21.25], [0.488, 6.947, 20.466], [3.988, 7.159, 19.293]]}, "structure_relaxed_in_r2scan": {"lattice_angstrom": [[8.638, 6.108, 0.0], [-8.638, 6.108, 0.0], [-2.814, 1.92, 37.792]], "species": ["As", "As", "As", "Dy", "Dy", "Dy", "Dy", "Dy", "Dy", "Dy", "As", "As", "As", "As", "Dy", "In", "In", "Dy", "As", "Dy", "Dy", "Dy", "Dy", "Dy", "As", "In", "In", "In", "As", "In", "As", "As", "In", "As", "In", "As", "In", "In", "In", "As", "In", "As", "In", "As", "In", "As", "In", "As", "In", "As", "In", "As", "In", "As", "In", "As", "In", "As", "In", "As", "In", "As", "In", "As", "In", "As", "In", "As", "In", "As", "In", "As", "In", "As", "In", "As", "In", "As", "In", "As", "In", "As", "In", "As", "In", "As", "In", "In", "As", "As", "In", "As", "As", "In", "In", "As", "In", "In", "Dy", "As", "Dy", "In", "As", "In", "As", "As", "Dy", "Dy", "In", "In", "In", "Dy", "Dy", "Dy", "In", "In", "In", "As", "As", "As", "As", "Dy", "Dy", "Dy", "Dy", "Dy", "Dy", "Dy", "Dy", "As", "As", "As", "As", "Dy", "Dy", "Dy", "Dy", "Dy", "Dy", "Dy", "Dy", "Dy", "Dy"], "cartesian_positions_angstrom": [[-4.128, 8.725, -15.699], [5.607, 6.365, -16.046], [0.413, 9.632, -15.739], [5.672, 8.722, -14.466], [4.47, 4.846, -13.71], [3.055, 10.896, -15.256], [1.815, 2.171, -15.017], [-1.428, 8.057, -14.422], [-0.586, 11.962, -14.508], [2.332, 7.492, -14.581], [-2.754, 5.444, -14.419], [1.908, 12.188, -13.061], [8.156, 8.594, -13.236], [-1.737, 10.277, -12.596], [-4.331, 7.327, -13.011], [2.023, 3.575, -12.098], [4.107, 8.374, -11.901], [1.071, 9.659, -12.173], [0.288, 6.867, -12.53], [6.863, 6.774, -10.916], [-1.64, 4.87, -11.779], [2.195, 0.543, -10.16], [-2.49, 8.955, -10.093], [2.045, 6.387, -10.31], [-3.62, 6.45, -10.582], [2.924, 9.629, -9.343], [5.882, 9.55, -9.281], [0.125, 10.482, -9.519], [4.528, 5.139, -10.112], [0.399, 3.481, -9.566], [-2.198, 1.468, -7.559], [2.141, 7.607, -7.649], [-0.113, 5.907, -7.715], [-2.14, 7.638, -7.562], [0.09, 12.35, -7.468], [-6.558, 8.044, -7.781], [-4.284, 5.976, -7.73], [4.311, 6.049, -7.566], [-2.16, 9.162, -5.399], [-4.319, 4.581, -5.399], [2.16, 3.054, -5.399], [0.0, 10.689, -5.399], [2.16, 9.162, -5.399], [0.0, 4.581, -5.399], [-2.16, 3.054, -5.399], [4.319, 4.581, -5.399], [-8.638, 6.108, -3.239], [-2.16, 7.635, -3.239], [4.319, 6.108, -3.239], [2.16, 1.527, -3.239], [-4.319, 6.108, -3.239], [2.16, 7.635, -3.239], [0.0, 6.108, -3.239], [-2.16, 1.527, -3.239], [2.16, 3.054, -1.08], [0.0, 10.689, -1.08], [-2.16, 3.054, -1.08], [4.319, 4.581, -1.08], [-2.16, 9.162, -1.08], [-4.319, 4.581, -1.08], [2.16, 9.162, -1.08], [0.0, 4.581, -1.08], [4.319, 6.108, 1.08], [-6.478, 7.635, 1.08], [0.0, 6.108, 1.08], [-2.16, 1.527, 1.08], [-8.638, 6.108, 1.08], [-2.16, 7.635, 1.08], [-4.319, 6.108, 1.08], [2.16, 7.635, 1.08], [-2.16, 3.054, 3.239], [4.319, 4.581, 3.239], [2.16, 9.162, 3.239], [0.0, 4.581, 3.239], [2.16, 3.054, 3.239], [0.0, 10.689, 3.239], [-2.16, 9.162, 3.239], [-4.319, 4.581, 3.239], [0.0, 6.108, 5.399], [-2.16, 1.527, 5.399], [-4.319, 6.108, 5.399], [2.16, 7.635, 5.399], [4.319, 6.108, 5.399], [-6.478, 7.635, 5.399], [0.0, 0.0, 5.399], [-2.16, 7.635, 5.399], [2.192, 9.253, 7.417], [-2.041, 3.081, 7.516], [-4.247, 4.561, 7.533], [4.421, 4.568, 7.561], [-1.916, 9.284, 7.459], [0.065, 4.673, 7.554], [0.135, 10.967, 7.752], [2.176, 2.999, 7.66], [-2.065, 7.532, 9.645], [2.008, 7.504, 9.37], [-4.3, 5.694, 9.905], [4.37, 6.26, 9.608], [0.358, 9.598, 10.227], [-2.185, 2.074, 10.06], [-0.239, 4.549, 10.284], [-6.474, 7.624, 10.167], [-2.136, 9.486, 11.705], [8.318, 6.923, 11.56], [-0.294, 6.938, 11.844], [1.678, 3.521, 12.113], [-3.249, 6.994, 12.528], [2.589, 7.431, 12.126], [-2.993, 3.873, 11.932], [-6.064, 4.691, 12.496], [4.616, 5.08, 12.228], [-0.305, 4.821, 13.811], [1.71, 1.558, 14.1], [-0.457, 8.861, 14.004], [-3.984, 8.662, 15.292], [-3.871, 2.609, 14.303], [7.11, 6.483, 14.222], [1.604, 6.96, 14.778], [-2.052, 6.633, 15.342], [-7.566, 4.915, 15.408], [0.826, 3.337, 16.351], [4.12, 5.767, 15.197], [-4.639, 5.417, 15.368], [0.336, 6.015, 17.027], [2.393, 8.885, 16.826], [-1.921, 2.376, 16.687], [-2.833, 6.894, 18.093], [1.296, 0.739, 17.583], [-1.48, 10.813, 17.003], [-0.174, 8.519, 18.308], [4.733, 6.702, 17.912], [-1.973, 5.525, 20.445], [-5.179, 5.103, 18.338], [1.24, 10.388, 20.086], [-2.216, 9.395, 20.271], [-3.712, 3.386, 19.975], [0.319, 3.503, 19.552], [3.399, 3.689, 17.84], [-5.444, 7.485, 20.492], [7.056, 6.846, 19.714], [-2.726, 6.872, 22.932], [0.416, 6.939, 20.657], [3.683, 5.85, 20.489]]}}], "notes_on_the_results": {"notes": ["in cells 1 and 2 the two interfaces together are rich in the semiconductor's anions, as the search could choose among a face's endings and add atoms; a real contact with fewer to draw on could have another barrier", "in cells 1 and 2 none of the contact's atoms is clear of the semiconductor's, so the Fermi level is the reacted layer's, which needn't be a metal", "at electron barriers under 0.11 eV the Fermi level is inside r²SCAN's own conduction band, whose electrons may hold the barrier up", "in all of its cells the two crystals have mixed, so the interface isn't abrupt: the barrier there is that of the mixed layer found, and not of the contact's own crystal and face, and the interface energy includes the heat of that reaction, as far as this thin cell and short search let it go", "the search could add or remove atoms at the chemical potentials given, as if from a reservoir, and the interface energy includes what that gained; had the two crystals been their only source, with pure elements left over, the same cells would give −3.60 J/m², or less if those elements reacted in turn", "in cells 1 and 2 the thin contact has sheared, changed its structure or lost its order, as most atoms in its middle have left its crystal's sites, and the interface energy includes what that gained"]}, "run_times": ["structure search with the learned potential PET-MAD, 3 runs (115 to 153 atoms): 424 to 842 s each on 16 vCPUs (AMD EPYC, Intel Xeon).", "r²SCAN relaxation in our DFT code, 2 runs (115 to 143 atoms): 481 to 1,506 s each on 16 vCPUs (Intel Xeon).", "r²SCAN single point in our DFT code (115 atoms): 1,040 s on 16 vCPUs (AMD EPYC).", "r²SCAN single point in our DFT code (143 atoms): 317 s on 60 vCPUs (AMD EPYC)."]}